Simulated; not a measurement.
{"formula": "RhRuS4", "space_group": "P2_1/c", "property": "band gap", "method": {"name": "HSE06, without phonons or spin–orbit coupling", "program": "dft", "known_error": "In our tests HSE06 left no gap in two magnets that are measured to have one of about 1 eV or more."}, "notes": ["The calculation keeps the crystal's symmetry, so it could miss a gap that needs orbitals or charges to order, or atoms to pair.", "Spin–orbit coupling, which is left out, can open a gap in a partly filled 4d or 5d shell.", "An atomic sphere holds only a third to three quarters of a 4d or 5d ion's spin."], "caution": "The crystal's structure or ground state is in some doubt; see the notes after the results.", "values": {"band_gap_eV": 0.0, "sizes_of_the_largest_moments_within_atomic_spheres_μB": {"Rh": 0.57}}, "structure": {"cell": {"a": 5.652, "b": 5.678, "c": 5.703, "beta": 89.45}, "sites": [["Rh", "2a", 0, 0, 0], ["Ru", "2d", 0.5, 0, 0.5], ["S", "4e", 0.1148, 0.109, 0.393], ["S", "4e", 0.3913, 0.6159, 0.3844]], "relaxed_in": "r²SCAN", "starting_structure": "a calculated one from the Materials Project"}, "ground_state": {"method": "r²SCAN", "program": "dft", "energy_above_hull_meV_per_atom": 53, "band_gap_eV": 0.0, "magnetic_order": "antiferromagnetic"}, "notes_on_the_results": {"notes": ["The remaining notes are on the crystal's structure and ground state.", "DFT often gives a metal weak moments that the real one lacks, so this one's may not be real.", "The ground state leaves out spin–orbit coupling, which is strong on Rh, and can change or remove the moments, and with them the order and any gap."]}, "run_times": {"this_property": ["HSE06 single point with band energies, 2 runs (24 atoms, 60 k-points, bands at 16 k-points, spin-polarised): 1.9 to 2.1 min each on 32 vCPUs (AMD EPYC).", "PBEsol+U single point, 4 runs (24 atoms, 8 k-points, spin-polarised): 11 to 18 s each on 4 vCPUs (AMD EPYC), summing to 60 s.", "PBEsol+U search for the lowest filling of the orbitals (24 atoms, 8 k-points, spin-polarised, light settings): 1.9 min on 4 vCPUs (AMD EPYC).", "PBEsol+U single point, 2 runs (24 atoms, 8 k-points, spin-polarised): 16 to 17 s each on 4 vCPUs (AMD EPYC).", "Together these used 2.4 vCPU-hours."]}}